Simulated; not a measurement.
{"formula": "Cu2CdSnTe3S", "space_group": "Cm", "property": "effective masses", "method": {"name": "r²SCAN+rVV10 without spin–orbit coupling or phonons, as the bare bands' conductivity masses, averaged over each edge's carriers at 300 K", "program": "The DFT code and BoltzTraP2 26.3.1"}, "notes": ["A carrier's mass is the harmonic mean over directions.", "The distance to the next band is the least at one k-point, among the states within 0.1 eV of the edge.", "Spin–orbit coupling on its heavy atoms can change the masses markedly.", "Coordinates of k are in the reciprocal axes of the conventional cell.", "The remaining notes are on the crystal's structure and ground state.", "The ground state's two gaps alone don't show whether spin–orbit coupling has inverted the bands.", "r²SCAN+rVV10 puts Cu's and Ag's filled d levels too high, so such a compound's gap is typically 0.6 to 1.1 eV too narrow, and can close."], "caution": "Some of these results are doubtful; see the notes after them.", "structure": {"cell": {"a": 8.544, "b": 8.569, "c": 7.3, "beta": 125.2}, "sites": [["Cu", "4b", 0, 0.2241, 0], ["Cd", "2a", 0.4687, 0, 0.4588], ["Sn", "2a", 0.0053, 0, 0.4693], ["Te", "2a", 0.6062, 0, 0.1873], ["Te", "4b", 0.1336, 0.25, 0.763], ["S", "2a", 0.101, 0, 0.2046]], "relaxed_in": "r²SCAN+rVV10", "starting_structure": "a calculated one from the Open Quantum Materials Database"}, "values": {"electron_mass_mₑ": 0.2, "electron_masses_by_direction_mₑ": {"along b": 0.19, "at 25° from c": 0.19, "at 25° from the normal to the bc plane": 0.24}, "electron_density_of_states_mass_mₑ": 0.23, "effective_density_of_conduction_states_at_300_K_per_cm3": 2.8e+18, "conduction_bottom_at": "zone-boundary point k = (1, 0, −0.5)", "distance_to_the_next_conduction_band_eV": 1.54, "hole_mass_mₑ": 0.52, "hole_masses_by_direction_mₑ": {"at 14° from the normal to the bc plane": 0.24, "at 14° from c": 0.83, "along b": 2.0}, "hole_density_of_states_mass_mₑ": 0.89, "effective_density_of_valence_states_at_300_K_per_cm3": 2.1e+19, "valence_top_at": "near k = (0, 0.07, 0)", "distance_to_the_next_valence_band_eV": 0.03}, "ground_state": {"method": "r²SCAN+rVV10", "program": "dft", "energy_above_hull_meV_per_atom": 32, "magnetic_order": "none"}, "notes_on_the_results": {"notes": ["HSE06 puts the conduction bottom at Γ, so the electrons' masses may differ from these.", "HSE06 puts the valence top at Γ, so the holes' masses may differ from these.", "The gap of these bands, 0.18 eV, is well under HSE06's with spin–orbit coupling, 0.59, so a light band's mass is probably too light."], "on_the_method": {"known_error": "These bands' gap is far from HSE06's, which our tests don't cover, and a light band's mass can then be off by a factor of two or more."}}, "run_times": {"this_property": ["r²SCAN+rVV10 single point with band energies, 5 runs (8 atoms, 5×5×5 k-mesh): from 9 s (bands at 72 k-points) to 20 s (bands at 276 k-points) on 16 vCPUs (AMD EPYC), summing to 80 s.", "r²SCAN+rVV10 single point with band energies (8 atoms, 5×5×5 k-mesh, bands at 34 k-points): 18 s on 4 vCPUs (AMD EPYC).", "BoltzTraP2, band interpolation and Boltzmann transport (8 atoms, 4 bands, 605 irreducible k-points): 27 s on 4 vCPUs (AMD EPYC).", "Together these used 24 vCPU-minutes."]}}